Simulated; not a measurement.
{"formula": "Sc5Rh2In4", "space_group": "Pbam", "property": "vacancy", "of": {"defect": "Rh vacancy", "charge": 0}, "method": {"name": "r²SCAN supercell, relaxed in a fixed cell", "program": "dft", "known_error": "In 25 pure metals the vacancy's energy was 0.3 eV from the measured one on average and up to 1.1 eV off; no alloy or metallic compound was checked, and of magnetic compounds only two oxides, whose O vacancies were 0.3 and 0.9 eV too high."}, "notes": ["It is in a supercell of 88 atoms that repeats every 10.2 Å.", "In the compound the chemical potential of Rh is at most its element's, and wherever it is lower, the vacancy costs less by as much."], "caution": "Some of these results are doubtful; see the notes after them.", "values": {"formation_energy_with_its_atom_put_in_its_element_eV": 2.07, "the_same_with_no_atom_moved_eV": 2.16, "element_as": "fcc Rh (space group Fm-3m)", "change_of_net_moment_muB": 0.0}, "structure": {"cell": {"a": 7.665, "b": 17.56, "c": 3.345}, "sites": [["Sc", "2a", 0, 0, 0], ["Sc", "4g", 0.1241, 0.4138, 0], ["Sc", "4g", 0.2436, 0.7212, 0], ["Rh", "4h", 0.0381, 0.306, 0.5], ["In", "4h", 0.0678, 0.8504, 0.5], ["In", "4h", 0.2033, 0.5672, 0.5]], "relaxed_in": "r²SCAN", "starting_structure": "a calculated one from the Materials Project"}, "ground_state": {"method": "r²SCAN", "program": "dft", "energy_above_hull_meV_per_atom": 0, "magnetic_order": "none"}, "notes_on_the_results": {"notes": ["The energy with no atom moved is rough, since it adds the gain by relaxing as found on the relaxation's coarser k-points.", "Relaxing moves the nearest atoms: 6 Sc by between 0.08 Å inwards and 0.04 Å outwards; 3 In by 0.01 Å outwards on average.", "The final run's finer k-points raised the vacancy's energy by 0.10 eV, which is included. A learned potential (PET-OMat) gave DFT its first guess, and found no other low minimum by pushing the atoms around this vacancy."]}, "run_times": {"this_property": ["The learned potential PET-OMat, relaxations of a supercell with a vacancy (87 atoms, 1 defect position): 57 s on 16 vCPUs (AMD EPYC).", "r²SCAN relaxation in a fixed cell, 2 runs (8 k-points): 70 s (87 atoms, 5 steps) and 95 s (88 atoms, 4 steps) on 16 vCPUs (AMD EPYC).", "r²SCAN single point, 4 runs (87 atoms): from 40 s (8 k-points) to 5.1 min (96 k-points) on 16 vCPUs (AMD EPYC), summing to 11 min.", "r²SCAN single point, 2 runs (22 atoms): 15 s (32 k-points) and 96 s (384 k-points) on 4 vCPUs (AMD EPYC).", "Together these used 3.9 vCPU-hours.", "Its runs, timed or not, include those on the perfect crystal, but not any shared ones behind its element's energy."]}}